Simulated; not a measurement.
{"material": "amorphous Si₁O₁.₄₅N₀.₃₆ on InGaSb₂", "family": "amorphous insulators on silicon, germanium and other cubic channels", "design": {"channel": "InGaSb2", "host": "Si", "guest": "Si", "share": 0.1, "nitrogen": 0.2}, "what": "one periodic stack of amorphous Si₁O₁.₄₅N₀.₃₆ and InGaSb₂(001), with two interfaces", "formula": "Ga24In24N28O108Sb40Si69", "method": "A stack is periodic, with two abrupt interfaces on InGaSb₂(001), and has no native oxide, interlayer, hydrogen or fixed charge. Both of the channel's faces end in Ga and In. The insulator has just enough extra anions to take the electrons of the faces' cut bonds. The channel is an unstrained, ordered cell of eight atoms, and not a random alloy. The insulator was melted and quenched between the faces by the learned potential PET-MAD, with every mass set to 25 u, under restraints that keep the channel whole, its back bonds free of anions, the anions apart and the film unpolarised. Then r²SCAN relaxed it for up to about eight steps at one k-point, with the channel's inner planes held, and lined up the two sides by the potentials at their atoms. The insulator's edges are medians over 6 cells of the glass alone, which PET-MAD quenched and r²SCAN relaxed. They are from PBE0 with 1/ε∞ of exact exchange, in one snapshot of PET-MAD's zero-point and 300 K vibrations. The channel's edges are HSE06's at r²SCAN's lattice, with the valence edge raised as spin–orbit coupling raises r²SCAN's. The code is our DFT code, but for the channel's lattice and spin–orbit shift and the glass's ε∞, which are VASP's.", "check_against_measurements": {"summary": "This method failed its check, against internal photoemission from one group on 12 channels and photoemission from seven groups on silicon. Between channels, a change in the insulator's conduction edge over the channel's valence edge was 0.68 eV off (root mean square), where 0.5 was allowed and predicting no change gives 0.70. A change of insulator was 0.69 eV off for electrons, against 0.64, and 0.87 for holes, against 0.92. Without silica, both were about twice as far off as predicting no change. Against internal photoemission, the conduction edges of insulators other than silica lay 0.5 eV too low on silicon, on average, and 0.5 eV too high on germanium. Barriers for holes were 0.7 eV too high on average, and Al₂O₃'s and HfO₂'s on silicon 0.9 to 2.3 eV too high. Nine of the alloy channels weren't compared, SiGe among them. The channel's gap, which the barrier for electrons subtracts, is unchecked, as are the density, the permittivity and the bonds.", "properties": {}}, "caveats": ["The potential feels no long-range field, and it sets where the ions near the interface end up, and so the interface's dipole. Melting eight pairs again in r²SCAN moved their mean barriers by up to 0.7 eV, and the standard errors leave that out.", "A stack has a gap if r²SCAN gives it over 0.3 eV at its one k-point. The others are averaged in, and the mean is unsound if they are the majority.", "By our own rule, a cell is partly crystallised if its cations' strongest Bragg peak is over half a perfect crystal's. Glassy ones have 0.15 to 0.4 of it, and some lie between.", "The hybrid's gaps of these glasses can miss those of real films by about 2 eV either way. Silica's is 9.9 eV against a measured 8.9 (Afanas'ev and Stesmans, 2000)."], "caution": "Some of these results are doubtful; see the notes after them.", "this_stack": {"electron_barrier_ev": 4.257, "hole_barrier_ev": 3.012, "r2scan_gap_at_one_k_point_ev": 0.046}, "mean_of_all_stacks": {"electron_barrier_ev": 3.943, "hole_barrier_ev": 3.332, "percent_with_a_gap": 50.0}, "partly_crystallised": false, "strongest_bragg_peak_of_the_cations": 0.155, "mean_atom_of_the_channel_faces": {"bonds_to_insulator_anions": 2.0, "bonds_to_insulator_cations": 0.125, "bonds_along_the_face": 0.0, "share_with_under_four_bonds": 0.125}, "largest_force_left_ev_angstrom": 0.08, "quench_ps": 13.8, "structure_from_learned_potential": {"lattice_angstrom": [[12.697, 0.0, 0.0], [0.0, 12.697, 0.0], [0.0, 0.0, 34.144]], "sites_fractional": [["Ga", 0.9411, 0.0094, 0.4869], ["In", 0.238, 0.2732, 0.466], ["Ga", 0.0477, 0.5307, 0.4714], ["In", 0.2091, 0.7242, 0.4559], ["Ga", 0.5275, 0.0113, 0.4492], ["In", 0.7579, 0.2279, 0.448], ["Ga", 0.4428, 0.4867, 0.466], ["In", 0.7774, 0.7928, 0.473], ["Sb", 0.1147, 0.3916, 0.4155], ["Sb", 0.383, 0.139, 0.4167], ["Sb", 0.1016, 0.8897, 0.4216], ["Sb", 0.3863, 0.6403, 0.4164], ["Sb", 0.6062, 0.3789, 0.4221], ["Sb", 0.9083, 0.1038, 0.4117], ["Sb", 0.6394, 0.8706, 0.4112], ["Sb", 0.8953, 0.6376, 0.4263], ["Ga", 0.0053, 0.2538, 0.3716], ["In", 0.2502, 0.9996, 0.3746], ["Ga", 0.0027, 0.7545, 0.374], ["In", 0.2567, 0.506, 0.3709], ["Ga", 0.5009, 0.2541, 0.3713], ["In", 0.757, 0.0067, 0.3678], ["Ga", 0.51, 0.7564, 0.3698], ["In", 0.7562, 0.51, 0.3777], ["Sb", 0.1164, 0.125, 0.3254], ["Sb", 0.3836, 0.375, 0.3254], ["Sb", 0.1164, 0.625, 0.3254], ["Sb", 0.3836, 0.875, 0.3254], ["Sb", 0.6164, 0.125, 0.3254], ["Sb", 0.8836, 0.375, 0.3254], ["Sb", 0.6164, 0.625, 0.3254], ["Sb", 0.8836, 0.875, 0.3254], ["Ga", 0.0, 0.0, 0.2789], ["In", 0.25, 0.25, 0.2789], ["Ga", 0.0, 0.5, 0.2789], ["In", 0.25, 0.75, 0.2789], ["Ga", 0.5, 0.0, 0.2789], ["In", 0.75, 0.25, 0.2789], ["Ga", 0.5, 0.5, 0.2789], ["In", 0.75, 0.75, 0.2789], ["Sb", 0.1164, 0.375, 0.2324], ["Sb", 0.3836, 0.125, 0.2324], ["Sb", 0.1164, 0.875, 0.2324], ["Sb", 0.3836, 0.625, 0.2324], ["Sb", 0.6164, 0.375, 0.2324], ["Sb", 0.8836, 0.125, 0.2324], ["Sb", 0.6164, 0.875, 0.2324], ["Sb", 0.8836, 0.625, 0.2324], ["Ga", 0.0, 0.25, 0.1859], ["In", 0.25, 0.0, 0.1859], ["Ga", 0.0, 0.75, 0.1859], ["In", 0.25, 0.5, 0.1859], ["Ga", 0.5, 0.25, 0.1859], ["In", 0.75, 0.0, 0.1859], ["Ga", 0.5, 0.75, 0.1859], ["In", 0.75, 0.5, 0.1859], ["Sb", 0.1164, 0.125, 0.1395], ["Sb", 0.3836, 0.375, 0.1395], ["Sb", 0.1164, 0.625, 0.1395], ["Sb", 0.3836, 0.875, 0.1395], ["Sb", 0.6164, 0.125, 0.1395], ["Sb", 0.8836, 0.375, 0.1395], ["Sb", 0.6164, 0.625, 0.1395], ["Sb", 0.8836, 0.875, 0.1395], ["Ga", 0.9981, 0.0029, 0.0938], ["In", 0.2502, 0.2483, 0.0931], ["Ga", 0.0017, 0.4983, 0.0933], ["In", 0.2517, 0.7491, 0.093], ["Ga", 0.4967, 0.0064, 0.0908], ["In", 0.752, 0.2448, 0.0909], ["Ga", 0.504, 0.496, 0.0981], ["In", 0.7444, 0.7568, 0.0912], ["Sb", 0.124, 0.3754, 0.0455], ["Sb", 0.3698, 0.1262, 0.0414], ["Sb", 0.1147, 0.8784, 0.0497], ["Sb", 0.3996, 0.6206, 0.0523], ["Sb", 0.6038, 0.3735, 0.0494], ["Sb", 0.89, 0.1224, 0.0411], ["Sb", 0.6235, 0.8972, 0.0431], ["Sb", 0.8848, 0.6239, 0.0518], ["Ga", 0.0228, 0.2412, 0.9976], ["In", 0.2177, 0.0103, 0.9951], ["Ga", 0.0051, 0.7474, 0.0028], ["In", 0.2905, 0.4772, 0.0044], ["Ga", 0.4662, 0.2811, 0.0009], ["In", 0.7987, 0.9691, 0.9893], ["Ga", 0.5283, 0.7369, 0.0077], ["In", 0.7329, 0.5109, 0.0098], ["Si", 0.2103, 0.5714, 0.6175], ["O", 0.0356, 0.7141, 0.7072], ["O", 0.5771, 0.7131, 0.8871], ["N", 0.171, 0.8904, 0.7461], ["N", 0.3081, 0.5456, 0.7298], ["O", 0.2618, 0.6042, 0.9592], ["O", 0.3267, 0.4447, 0.4972], ["Si", 0.4028, 0.0433, 0.5997], ["N", 0.9088, 0.869, 0.5014], ["O", 0.5488, 0.3034, 0.5371], ["N", 0.6264, 0.5801, 0.8244], ["O", 0.39, 0.6249, 0.5212], ["Si", 0.5369, 0.985, 0.7171], ["O", 0.3485, 0.4812, 0.8872], ["O", 0.3883, 0.3843, 0.964], ["Si", 0.7134, 0.1562, 0.5898], ["Si", 0.2497, 0.7499, 0.8693], ["N", 0.2558, 0.4921, 0.8083], ["O", 0.0258, 0.2433, 0.7468], ["N", 0.7073, 0.2934, 0.592], ["O", 0.6622, 0.6697, 0.9941], ["N", 0.9914, 0.8463, 0.7701], ["Si", 0.3092, 0.2131, 0.7469], ["O", 0.5534, 0.2128, 0.967], ["O", 0.3061, 0.584, 0.6482], ["Si", 0.1217, 0.2343, 0.5854], ["Si", 0.4866, 0.826, 0.6012], ["Si", 0.0411, 0.3636, 0.7316], ["O", 0.6899, 0.9513, 0.8195], ["Si", 0.7815, 0.7414, 0.6075], ["O", 0.766, 0.528, 0.8791], ["O", 0.2239, 0.0212, 0.9354], ["Si", 0.7276, 0.4961, 0.8361], ["O", 0.4709, 0.1441, 0.5845], ["O", 0.9438, 0.1748, 0.8526], ["O", 0.103, 0.2544, 0.8202], ["Si", 0.4121, 0.1539, 0.672], ["O", 0.7491, 0.8136, 0.8741], ["N", 0.5307, 0.808, 0.8167], ["Si", 0.7966, 0.8773, 0.838], ["O", 0.0101, 0.5451, 0.579], ["Si", 0.1493, 0.5824, 0.8126], ["O", 0.1943, 0.1647, 0.5547], ["O", 0.2835, 0.3978, 0.6768], ["Si", 0.1219, 0.0924, 0.9269], ["Si", 0.9348, 0.5154, 0.7844], ["N", 0.3351, 0.0905, 0.6374], ["O", 0.1383, 0.0637, 0.6643], ["Si", 0.3738, 0.6623, 0.9418], ["Si", 0.7219, 0.3578, 0.636], ["O", 0.0187, 0.1609, 0.591], ["Si", 0.5932, 0.1847, 0.6608], ["O", 0.6356, 0.215, 0.8919], ["O", 0.6834, 0.9353, 0.512], ["O", 0.4556, 0.4356, 0.8195], ["Si", 0.5736, 0.5529, 0.7095], ["O", 0.8129, 0.9545, 0.7564], ["O", 0.007, 0.7552, 0.5618], ["Si", 0.912, 0.0809, 0.8225], ["O", 0.6937, 0.5006, 0.7101], ["Si", 0.2762, 0.553, 0.5203], ["Si", 0.7489, 0.7346, 0.9673], ["O", 0.1869, 0.6541, 0.8498], ["Si", 0.7754, 0.5038, 0.674], ["N", 0.9696, 0.462, 0.5089], ["N", 0.0333, 0.5278, 0.8148], ["Si", 0.395, 0.6348, 0.5709], ["O", 0.4823, 0.2462, 0.6509], ["O", 0.8251, 0.0903, 0.5025], ["O", 0.3182, 0.8086, 0.8359], ["Si", 0.1715, 0.3694, 0.6565], ["O", 0.7406, 0.4639, 0.9534], ["N", 0.303, 0.1866, 0.6981], ["O", 0.6049, 0.6786, 0.7009], ["Si", 0.3566, 0.5063, 0.6831], ["O", 0.8939, 0.2911, 0.4734], ["O", 0.9721, 0.965, 0.567], ["O", 0.0627, 0.0782, 0.4999], ["O", 0.8149, 0.828, 0.5744], ["Si", 0.5767, 0.859, 0.516], ["Si", 0.0705, 0.7936, 0.9181], ["O", 0.0266, 0.3525, 0.8835], ["N", 0.4845, 0.5034, 0.68], ["O", 0.93, 0.5006, 0.9228], ["O", 0.5009, 0.5851, 0.5897], ["N", 0.1725, 0.5976, 0.4928], ["Si", 0.8077, 0.5326, 0.9232], ["O", 0.3128, 0.3139, 0.852], ["O", 0.9218, 0.6234, 0.7584], ["N", 0.6868, 0.4912, 0.6327], ["O", 0.578, 0.9207, 0.8829], ["O", 0.3185, 0.968, 0.7899], ["O", 0.9602, 0.8336, 0.8994], ["O", 0.6179, 0.0271, 0.7532], ["O", 0.8933, 0.683, 0.6176], ["O", 0.5351, 0.7657, 0.638], ["O", 0.5016, 0.0235, 0.8192], ["Si", 0.0515, 0.2416, 0.8632], ["Si", 0.5641, 0.9256, 0.8354], ["N", 0.4737, 0.9326, 0.4953], ["N", 0.5264, 0.3679, 0.9041], ["O", 0.1215, 0.4666, 0.9405], ["Si", 0.5125, 0.5379, 0.8006], ["O", 0.8411, 0.8022, 0.9889], ["O", 0.6407, 0.102, 0.4691], ["O", 0.6412, 0.4802, 0.5571], ["O", 0.2042, 0.1586, 0.7649], ["Si", 0.5253, 0.1787, 0.5441], ["O", 0.8203, 0.4911, 0.8047], ["O", 0.7422, 0.3557, 0.5128], ["Si", 0.4312, 0.4469, 0.9223], ["N", 0.2724, 0.5698, 0.572], ["O", 0.1457, 0.4147, 0.7494], ["Si", 0.0525, 0.963, 0.7579], ["Si", 0.4031, 0.7586, 0.8053], ["N", 0.5249, 0.0969, 0.6902], ["O", 0.336, 0.7114, 0.9013], ["O", 0.3336, 0.1181, 0.8409], ["O", 0.0194, 0.0271, 0.9127], ["O", 0.9524, 0.0116, 0.6409], ["O", 0.5584, 0.8374, 0.5622], ["Si", 0.6413, 0.8185, 0.8996], ["O", 0.8995, 0.3531, 0.559], ["Si", 0.3887, 0.0656, 0.8035], ["N", 0.8255, 0.774, 0.7186], ["O", 0.8138, 0.796, 0.8031], ["O", 0.8302, 0.392, 0.6596], ["O", 0.5337, 0.5383, 0.755], ["N", 0.4397, 0.638, 0.8209], ["Si", 0.9194, 0.9563, 0.9011], ["Si", 0.0057, 0.665, 0.5963], ["N", 0.1631, 0.6701, 0.7706], ["O", 0.084, 0.6653, 0.9179], ["O", 0.974, 0.3188, 0.9574], ["O", 0.4284, 0.7502, 0.9687], ["O", 0.0989, 0.3489, 0.5646], ["Si", 0.8574, 0.8332, 0.7593], ["Si", 0.7039, 0.0606, 0.5087], ["N", 0.0224, 0.0648, 0.7908], ["O", 0.5997, 0.8889, 0.6966], ["Si", 0.3919, 0.2175, 0.8606], ["Si", 0.6271, 0.5569, 0.595], ["Si", 0.0022, 0.4329, 0.5566], ["Si", 0.9438, 0.06, 0.5972], ["Si", 0.1773, 0.1183, 0.5103], ["O", 0.6692, 0.8196, 0.9453], ["O", 0.3857, 0.7558, 0.5862], ["O", 0.503, 0.2453, 0.8379], ["N", 0.6494, 0.1248, 0.5471], ["N", 0.8824, 0.9728, 0.8513], ["Si", 0.0455, 0.9806, 0.6709], ["O", 0.007, 0.9988, 0.7151], ["O", 0.7993, 0.1125, 0.7988], ["Si", 0.8742, 0.3632, 0.5108], ["Si", 0.0123, 0.4054, 0.9264], ["O", 0.6214, 0.757, 0.4934], ["Si", 0.5912, 0.3115, 0.863], ["O", 0.0686, 0.3595, 0.6849], ["O", 0.2674, 0.0317, 0.4961], ["O", 0.9422, 0.4288, 0.7475], ["Si", 0.5571, 0.6864, 0.8409], ["O", 0.4571, 0.5642, 0.9398], ["O", 0.3297, 0.336, 0.757], ["O", 0.6744, 0.3772, 0.8381], ["Si", 0.7255, 0.0224, 0.7781], ["Si", 0.3846, 0.0162, 0.5158], ["O", 0.1488, 0.4625, 0.6258], ["O", 0.1319, 0.1811, 0.8929], ["O", 0.8716, 0.5833, 0.6827], ["Si", 0.0878, 0.1828, 0.7814], ["O", 0.4053, 0.148, 0.7676], ["Si", 0.311, 0.8963, 0.751], ["Si", 0.662, 0.3577, 0.5503], ["Si", 0.2701, 0.6711, 0.7387], ["O", 0.8041, 0.6569, 0.9366], ["O", 0.1682, 0.831, 0.8903], ["Si", 0.9251, 0.8525, 0.5506], ["Si", 0.3391, 0.4367, 0.8419], ["O", 0.8267, 0.1023, 0.5892], ["Si", 0.2635, 0.4461, 0.7608], ["O", 0.3505, 0.9928, 0.5607], ["O", 0.6519, 0.1127, 0.628], ["O", 0.0769, 0.6193, 0.9931], ["O", 0.4129, 0.9484, 0.7255], ["Si", 0.2277, 0.1483, 0.6575], ["Si", 0.1214, 0.7431, 0.6703], ["Si", 0.9002, 0.6704, 0.7156], ["O", 0.4247, 0.186, 0.9055], ["O", 0.2287, 0.7278, 0.6966], ["N", 0.1803, 0.2525, 0.6304], ["N", 0.3542, 0.7675, 0.7583], ["O", 0.4423, 0.1342, 0.5117], ["O", 0.0701, 0.8299, 0.9634], ["O", 0.7298, 0.7876, 0.6468], ["Si", 0.6216, 0.7793, 0.6732], ["O", 0.1037, 0.1399, 0.9721], ["O", 0.6743, 0.2785, 0.6699], ["Si", 0.0925, 0.7723, 0.7533], ["O", 0.0912, 0.864, 0.6601], ["Si", 0.1298, 0.5913, 0.9519], ["Si", 0.5364, 0.2369, 0.922], ["O", 0.8237, 0.9799, 0.9303], ["O", 0.6975, 0.6617, 0.5874], ["O", 0.4676, 0.9442, 0.617], ["N", 0.1151, 0.6704, 0.6277]]}, "structure_after_r2scan": {"lattice_angstrom": [[12.697, 0.0, 0.0], [0.0, 12.697, 0.0], [0.0, 0.0, 34.144]], "sites_fractional": [["Ga", 0.9354, 0.0098, 0.4901], ["In", 0.2406, 0.276, 0.4692], ["Ga", 0.0424, 0.5259, 0.4719], ["In", 0.2082, 0.7197, 0.4592], ["Ga", 0.5218, 0.0109, 0.4506], ["In", 0.7523, 0.2273, 0.4521], ["Ga", 0.4385, 0.4885, 0.4698], ["In", 0.7701, 0.7908, 0.4741], ["Sb", 0.1136, 0.3866, 0.417], ["Sb", 0.3819, 0.1424, 0.4182], ["Sb", 0.1052, 0.8833, 0.4207], ["Sb", 0.3843, 0.638, 0.4174], ["Sb", 0.6047, 0.3785, 0.4229], ["Sb", 0.9071, 0.1036, 0.4137], ["Sb", 0.6365, 0.8724, 0.4121], ["Sb", 0.8937, 0.6381, 0.4277], ["Ga", 0.0033, 0.2523, 0.3721], ["In", 0.2514, 0.0017, 0.375], ["Ga", 0.0005, 0.7517, 0.3738], ["In", 0.2535, 0.5031, 0.3719], ["Ga", 0.5009, 0.2536, 0.3715], ["In", 0.7567, 0.0074, 0.3684], ["Ga", 0.5091, 0.7558, 0.3702], ["In", 0.7568, 0.5092, 0.3786], ["Sb", 0.1164, 0.125, 0.3254], ["Sb", 0.3836, 0.375, 0.3254], ["Sb", 0.1164, 0.625, 0.3254], ["Sb", 0.3836, 0.875, 0.3254], ["Sb", 0.6164, 0.125, 0.3254], ["Sb", 0.8836, 0.375, 0.3254], ["Sb", 0.6164, 0.625, 0.3254], ["Sb", 0.8836, 0.875, 0.3254], ["Ga", 0.0, 0.0, 0.2789], ["In", 0.25, 0.25, 0.2789], ["Ga", 0.0, 0.5, 0.2789], ["In", 0.25, 0.75, 0.2789], ["Ga", 0.5, 0.0, 0.2789], ["In", 0.75, 0.25, 0.2789], ["Ga", 0.5, 0.5, 0.2789], ["In", 0.75, 0.75, 0.2789], ["Sb", 0.1164, 0.375, 0.2324], ["Sb", 0.3836, 0.125, 0.2324], ["Sb", 0.1164, 0.875, 0.2324], ["Sb", 0.3836, 0.625, 0.2324], ["Sb", 0.6164, 0.375, 0.2324], ["Sb", 0.8836, 0.125, 0.2324], ["Sb", 0.6164, 0.875, 0.2324], ["Sb", 0.8836, 0.625, 0.2324], ["Ga", 0.0, 0.25, 0.1859], ["In", 0.25, 0.0, 0.1859], ["Ga", 0.0, 0.75, 0.1859], ["In", 0.25, 0.5, 0.1859], ["Ga", 0.5, 0.25, 0.1859], ["In", 0.75, 0.0, 0.1859], ["Ga", 0.5, 0.75, 0.1859], ["In", 0.75, 0.5, 0.1859], ["Sb", 0.1164, 0.125, 0.1395], ["Sb", 0.3836, 0.375, 0.1395], ["Sb", 0.1164, 0.625, 0.1395], ["Sb", 0.3836, 0.875, 0.1395], ["Sb", 0.6164, 0.125, 0.1395], ["Sb", 0.8836, 0.375, 0.1395], ["Sb", 0.6164, 0.625, 0.1395], ["Sb", 0.8836, 0.875, 0.1395], ["Ga", 0.9986, 0.0023, 0.0935], ["In", 0.2473, 0.2501, 0.0931], ["Ga", 0.9995, 0.4997, 0.0925], ["In", 0.2514, 0.7501, 0.0937], ["Ga", 0.4942, 0.0082, 0.0911], ["In", 0.7516, 0.2443, 0.0909], ["Ga", 0.5026, 0.497, 0.0981], ["In", 0.7418, 0.7602, 0.0908], ["Sb", 0.1181, 0.3726, 0.045], ["Sb", 0.3687, 0.1292, 0.0412], ["Sb", 0.1191, 0.8798, 0.0494], ["Sb", 0.3927, 0.6178, 0.0529], ["Sb", 0.6018, 0.3727, 0.0497], ["Sb", 0.8842, 0.1176, 0.0415], ["Sb", 0.615, 0.8977, 0.043], ["Sb", 0.88, 0.6243, 0.0494], ["Ga", 0.0149, 0.2356, 0.9981], ["In", 0.2183, 0.0158, 0.9951], ["Ga", 0.0168, 0.737, 0.0064], ["In", 0.2837, 0.4754, 0.0052], ["Ga", 0.4639, 0.2837, 0.0005], ["In", 0.7884, 0.9682, 0.989], ["Ga", 0.5163, 0.7363, 0.0087], ["In", 0.7222, 0.5126, 0.0085], ["Si", 0.2075, 0.5684, 0.6181], ["O", 0.0293, 0.7132, 0.7066], ["O", 0.5644, 0.713, 0.8878], ["N", 0.1633, 0.8874, 0.7474], ["N", 0.3023, 0.5424, 0.7308], ["O", 0.2581, 0.5949, 0.9576], ["O", 0.3188, 0.4324, 0.4979], ["Si", 0.3923, 0.0357, 0.6005], ["N", 0.9028, 0.8677, 0.5016], ["O", 0.5433, 0.2985, 0.5403], ["N", 0.6162, 0.5799, 0.8262], ["O", 0.3908, 0.6052, 0.5207], ["Si", 0.5283, 0.9797, 0.7167], ["O", 0.3427, 0.4792, 0.8876], ["O", 0.3848, 0.3848, 0.9648], ["Si", 0.7077, 0.1486, 0.5914], ["Si", 0.2395, 0.7469, 0.8699], ["N", 0.2464, 0.4882, 0.8093], ["O", 0.0219, 0.2397, 0.7469], ["N", 0.703, 0.2859, 0.5938], ["O", 0.6481, 0.6676, 0.9948], ["N", 0.9831, 0.8409, 0.7705], ["Si", 0.301, 0.2098, 0.7475], ["O", 0.5507, 0.2132, 0.9674], ["O", 0.3036, 0.5799, 0.6489], ["Si", 0.1155, 0.2318, 0.5858], ["Si", 0.4806, 0.8197, 0.6008], ["Si", 0.0335, 0.3606, 0.7321], ["O", 0.6821, 0.9449, 0.8194], ["Si", 0.7791, 0.7391, 0.6081], ["O", 0.7646, 0.5335, 0.8787], ["O", 0.2192, 0.0217, 0.9354], ["Si", 0.7205, 0.4996, 0.8366], ["O", 0.4651, 0.1342, 0.5863], ["O", 0.9318, 0.1674, 0.8536], ["O", 0.09, 0.2506, 0.8212], ["Si", 0.4042, 0.1503, 0.6722], ["O", 0.7384, 0.8102, 0.8747], ["N", 0.518, 0.8084, 0.8184], ["Si", 0.7878, 0.8703, 0.838], ["O", 0.005, 0.5435, 0.5799], ["Si", 0.1412, 0.5797, 0.8132], ["O", 0.1888, 0.1619, 0.5557], ["O", 0.2753, 0.3948, 0.6781], ["Si", 0.113, 0.087, 0.927], ["Si", 0.9274, 0.5127, 0.7847], ["N", 0.3257, 0.0861, 0.6381], ["O", 0.1291, 0.0642, 0.6666], ["Si", 0.3677, 0.6592, 0.9413], ["Si", 0.7168, 0.3501, 0.6379], ["O", 0.0124, 0.1583, 0.5917], ["Si", 0.5856, 0.1789, 0.6615], ["O", 0.6325, 0.216, 0.8923], ["O", 0.678, 0.9324, 0.5119], ["O", 0.4478, 0.4344, 0.8197], ["Si", 0.5699, 0.5494, 0.7106], ["O", 0.8051, 0.9467, 0.7574], ["O", 0.0035, 0.753, 0.562], ["Si", 0.9027, 0.0745, 0.8226], ["O", 0.6898, 0.4976, 0.7116], ["Si", 0.2703, 0.5415, 0.5215], ["Si", 0.734, 0.7357, 0.9683], ["O", 0.1772, 0.6497, 0.851], ["Si", 0.771, 0.4968, 0.6752], ["N", 0.9625, 0.4594, 0.5097], ["N", 0.0237, 0.5261, 0.8167], ["Si", 0.3958, 0.6222, 0.5705], ["O", 0.4755, 0.2416, 0.651], ["O", 0.8184, 0.0899, 0.5043], ["O", 0.3053, 0.8067, 0.8363], ["Si", 0.1642, 0.367, 0.657], ["O", 0.7246, 0.4653, 0.9521], ["N", 0.2955, 0.1837, 0.6988], ["O", 0.5985, 0.6735, 0.7], ["Si", 0.3497, 0.5014, 0.6842], ["O", 0.8933, 0.2854, 0.4753], ["O", 0.9685, 0.9625, 0.5667], ["O", 0.058, 0.0786, 0.5007], ["O", 0.8113, 0.8246, 0.5745], ["Si", 0.5709, 0.8568, 0.5167], ["Si", 0.0589, 0.7851, 0.9193], ["O", 0.0074, 0.3483, 0.884], ["N", 0.4783, 0.4938, 0.683], ["O", 0.9185, 0.4975, 0.9271], ["O", 0.501, 0.5744, 0.5902], ["N", 0.1682, 0.5905, 0.4946], ["Si", 0.7974, 0.5343, 0.9237], ["O", 0.3073, 0.3114, 0.8531], ["O", 0.9248, 0.6183, 0.7574], ["N", 0.6829, 0.4843, 0.6343], ["O", 0.5698, 0.9221, 0.8833], ["O", 0.3155, 0.9645, 0.7906], ["O", 0.9487, 0.8249, 0.9008], ["O", 0.6099, 0.0198, 0.7531], ["O", 0.8923, 0.6847, 0.6194], ["O", 0.5301, 0.7587, 0.6373], ["O", 0.4972, 0.0256, 0.8196], ["Si", 0.037, 0.2375, 0.864], ["Si", 0.556, 0.9257, 0.8358], ["N", 0.4679, 0.9309, 0.4962], ["N", 0.5223, 0.3674, 0.9048], ["O", 0.1118, 0.4585, 0.9402], ["Si", 0.5039, 0.5378, 0.8012], ["O", 0.8183, 0.8048, 0.9923], ["O", 0.6355, 0.1017, 0.4706], ["O", 0.6457, 0.4735, 0.5578], ["O", 0.1977, 0.1547, 0.7669], ["Si", 0.5186, 0.1732, 0.5463], ["O", 0.8109, 0.4967, 0.8042], ["O", 0.7382, 0.3426, 0.5138], ["Si", 0.4269, 0.4463, 0.9224], ["N", 0.2713, 0.5616, 0.5727], ["O", 0.1354, 0.4167, 0.7502], ["Si", 0.0432, 0.958, 0.7582], ["Si", 0.3922, 0.7582, 0.8061], ["N", 0.5162, 0.0923, 0.6906], ["O", 0.3279, 0.7103, 0.9015], ["O", 0.3292, 0.1159, 0.8417], ["O", 0.0157, 0.0155, 0.9124], ["O", 0.9467, 0.0057, 0.6407], ["O", 0.5555, 0.8403, 0.5633], ["Si", 0.63, 0.818, 0.8997], ["O", 0.8934, 0.3524, 0.5608], ["Si", 0.3829, 0.0643, 0.8038], ["N", 0.8163, 0.7649, 0.7196], ["O", 0.8048, 0.7874, 0.8036], ["O", 0.8244, 0.3837, 0.6622], ["O", 0.5293, 0.5383, 0.7559], ["N", 0.4295, 0.637, 0.8212], ["Si", 0.9122, 0.9492, 0.9008], ["Si", 0.0026, 0.6639, 0.5967], ["N", 0.1552, 0.6656, 0.7709], ["O", 0.0734, 0.6571, 0.9198], ["O", 0.9647, 0.3136, 0.9586], ["O", 0.4161, 0.7471, 0.9698], ["O", 0.0929, 0.3472, 0.5653], ["Si", 0.8492, 0.8253, 0.7599], ["Si", 0.6974, 0.0579, 0.5099], ["N", 0.0139, 0.0605, 0.7911], ["O", 0.5902, 0.8826, 0.6967], ["Si", 0.3879, 0.2156, 0.8611], ["Si", 0.6282, 0.5498, 0.5956], ["Si", 0.9964, 0.4317, 0.5573], ["Si", 0.939, 0.056, 0.5974], ["Si", 0.1733, 0.1203, 0.5103], ["O", 0.6544, 0.8189, 0.9456], ["O", 0.3857, 0.7448, 0.5836], ["O", 0.4986, 0.2459, 0.8385], ["N", 0.6424, 0.1188, 0.5488], ["N", 0.8752, 0.9648, 0.8512], ["Si", 0.039, 0.9777, 0.6714], ["O", 0.9971, 0.9925, 0.7154], ["O", 0.7903, 0.1063, 0.7989], ["Si", 0.8705, 0.3582, 0.5123], ["Si", 0.9998, 0.4008, 0.9272], ["O", 0.6147, 0.7529, 0.4952], ["Si", 0.5868, 0.3122, 0.8635], ["O", 0.0613, 0.3584, 0.6856], ["O", 0.2613, 0.0307, 0.4964], ["O", 0.9333, 0.4213, 0.7497], ["Si", 0.5454, 0.6862, 0.8416], ["O", 0.4538, 0.5638, 0.9395], ["O", 0.3187, 0.3328, 0.7581], ["O", 0.6702, 0.3797, 0.8394], ["Si", 0.7174, 0.016, 0.7779], ["Si", 0.3773, 0.0136, 0.5164], ["O", 0.143, 0.4617, 0.6269], ["O", 0.1172, 0.1802, 0.8947], ["O", 0.8677, 0.5767, 0.6828], ["Si", 0.0798, 0.1783, 0.7822], ["O", 0.3984, 0.1467, 0.7681], ["Si", 0.3029, 0.8943, 0.7513], ["Si", 0.659, 0.3496, 0.5519], ["Si", 0.2636, 0.6683, 0.7395], ["O", 0.7937, 0.6571, 0.939], ["O", 0.1567, 0.8242, 0.892], ["Si", 0.9212, 0.8495, 0.5505], ["Si", 0.3322, 0.4341, 0.8424], ["O", 0.8207, 0.0948, 0.59], ["Si", 0.2546, 0.4434, 0.7616], ["O", 0.3413, 0.9876, 0.5609], ["O", 0.6469, 0.1056, 0.6298], ["O", 0.0859, 0.609, 0.9954], ["O", 0.4038, 0.9452, 0.7253], ["Si", 0.2198, 0.1461, 0.6582], ["Si", 0.1172, 0.7414, 0.6703], ["Si", 0.8953, 0.6658, 0.7151], ["O", 0.4215, 0.1851, 0.9062], ["O", 0.2223, 0.7238, 0.6973], ["N", 0.1735, 0.2509, 0.6309], ["N", 0.3455, 0.7657, 0.759], ["O", 0.4354, 0.1319, 0.5136], ["O", 0.0595, 0.8208, 0.9647], ["O", 0.7246, 0.7859, 0.6469], ["Si", 0.6155, 0.775, 0.6726], ["O", 0.0929, 0.1311, 0.973], ["O", 0.667, 0.272, 0.6715], ["Si", 0.0848, 0.7684, 0.7535], ["O", 0.0891, 0.8628, 0.6605], ["Si", 0.1259, 0.582, 0.9519], ["Si", 0.5333, 0.2367, 0.9223], ["O", 0.8182, 0.9773, 0.9304], ["O", 0.6978, 0.6553, 0.5886], ["O", 0.4511, 0.9336, 0.6185], ["N", 0.1132, 0.6689, 0.6276]]}, "definitions": "The barrier for holes is the channel's valence edge less the insulator's, and that for electrons is the insulator's conduction edge less the channel's. By our own rule, the glass's valence edge passes over one filled level for every 20 anions, which in oxides usually puts it 0.2 to 0.7 eV under the highest, and with nitrogen can put it further. Its conduction edge passes over up to as many empty levels that are spread over fewer than ten atoms.", "notes_on_the_results": {"caveats": ["The channel has next to no gap in this calculation, and any that the real one has would lower the barrier for electrons."]}, "run_times": ["r²SCAN and HSE06 on the channel's crystal in our DFT code (8 atoms): 296 s on 16 vCPUs (Intel Xeon).", "melt, quench and vibrations of the glass with PET-MAD, 6 runs (121 atoms): 1,526 to 1,768 s each on 4 vCPUs (Intel Xeon).", "r²SCAN relaxation of the glass in our DFT code, 6 runs (121 atoms): 119 to 493 s each on 16 vCPUs (AMD EPYC, Intel Xeon).", "levels of the glass in our DFT code, once with HSE06 and twice with dielectric-dependent PBE0, 6 runs (121 atoms): 172 to 542 s each on 16 vCPUs (AMD EPYC, Intel Xeon).", "melt and quench of the insulator on the channel with PET-MAD, 10 runs (293 atoms): 607 to 1,391 s each on 16 vCPUs (AMD EPYC, Intel Xeon).", "r²SCAN relaxation of the stack in our DFT code, 10 runs (293 atoms): 270 to 1,238 s each on 16 vCPUs (AMD EPYC, Intel Xeon)."]}